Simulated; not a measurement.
{"formula": "Rb4KCd3F12", "space_group": "Im-3m", "property": "band gap", "method": {"name": "HSE06, without phonons or spin–orbit coupling", "program": "dft", "known_error": "In our tests HSE06 and r²SCAN disagreed on which magnets are half-metals, as on Co₂MnSi and Co₂FeSi, and we have no test of one spin's gap against measurement."}, "notes": ["HSE06 exaggerates a metal's splitting of the spins, and can make a half-metal of one that really has no such gap, or no moments.", "The calculation keeps the crystal's symmetry, so it could miss a gap that needs orbitals or charges to order, or atoms to pair.", "The remaining notes are on the crystal's structure and ground state.", "Without a U, r²SCAN can turn an insulating oxide or halide with moments into a metal.", "r²SCAN can give a metal moments that are too large, or that the real one lacks, and can choose the wrong order."], "caution": "The crystal's structure or ground state is in some doubt; see the notes after the results.", "structure": {"cell": {"a": 8.975}, "sites": [["Rb", "8c", 0.25, 0.25, 0.25], ["K", "2a", 0, 0, 0], ["Cd", "6b", 0, 0.5, 0.5], ["F", "12d", 0.25, 0, 0.5], ["F", "12e", 0.2692, 0, 0]], "relaxed_in": "r²SCAN", "starting_structure": "a calculated one from the Alexandria database"}, "values": {"band_gap_eV": 0.0, "gap_of_one_spin_eV": 6.41}, "ground_state": {"method": "r²SCAN", "program": "dft", "energy_above_hull_meV_per_atom": 16, "band_gap_eV": 0.0, "magnetic_order": "ferromagnetic", "kind_of_order_is_decided_in_this_method": false}, "notes_on_the_results": {"notes": ["It is a half-metal in HSE06: the majority spin has a gap of 6.41 eV, with the Fermi level about 0.6 eV above the gap's lower edge.", "In r²SCAN it is a half-metal too.", "The remaining notes are on the crystal's structure and ground state.", "The ground state's Fermi level lies about 0.2 eV below a gap of about 4.8 eV, with 1 hole between them for every 20 atoms. A functional without exact exchange, or a high symmetry, can spread out a carrier that the real crystal traps."]}, "run_times": {"this_property": ["HSE06 single point with band energies (20 atoms, 4×4×4 k-mesh, bands at 5 k-points, spin-polarised): 3.3 min on 16 vCPUs (Intel Xeon)."]}}